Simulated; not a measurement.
{"formula": "Ca5Mn8O13", "space_group": "R3m", "property": "Bader charges", "method": {"name": "r²SCAN+U (U = 1.7 eV on Mn), with Bader's analysis of the density", "program": "our DFT code", "known_error": "In our tests on over 100 crystals, our DFT code's and VASP's mean charges of an element differed by 0.01 e in the median, and by about 0.3 e at most, in perchlorates, where our DFT code's match a calculation with all the electrons."}, "notes": ["A Bader charge is not an oxidation state: in a salt it's usually smaller, and in an alloy it also counts how the atoms share the space.", "Our own script averages the atoms' charges, and gives any maximum of the density on a bond between two like atoms of a non-metal or metalloid to those atoms.", "The remaining notes are on the crystal's structure and ground state.", "In our tests on oxides of divalent Mn or Ni, the gap in r²SCAN with a U was mostly too narrow, by up to 1.8 eV.", "r²SCAN+U can choose the wrong magnetic order, or give one to a crystal that really has none."], "caution": "The crystal's structure or ground state is in some doubt; see the notes after the results.", "values": {"mean_charges_e": {"Ca": 1.51, "Mn": 1.48, "O": -1.49}, "mean_basin_volumes_Å3": {"Ca": 11.0, "Mn": 10.0, "O": 13.5}}, "structure": {"cell": {"a": 3.256, "c": 101.618}, "sites": [["Ca", "3a", 0, 0, 0], ["Ca", "3a", 0, 0, 0.0764], ["Ca", "3a", 0, 0, 0.1564], ["Ca", "3a", 0, 0, 0.4618], ["Ca", "3a", 0, 0, 0.8509], ["Mn", "3a", 0, 0, 0.2345], ["Mn", "3a", 0, 0, 0.3073], ["Mn", "3a", 0, 0, 0.3836], ["Mn", "3a", 0, 0, 0.5436], ["Mn", "3a", 0, 0, 0.6164], ["Mn", "3a", 0, 0, 0.6927], ["Mn", "3a", 0, 0, 0.7691], ["Mn", "3a", 0, 0, 0.9254], ["O", "3a", 0, 0, 0.0382], ["O", "3a", 0, 0, 0.1148], ["O", "3a", 0, 0, 0.1979], ["O", "3a", 0, 0, 0.2709], ["O", "3a", 0, 0, 0.347], ["O", "3a", 0, 0, 0.4234], ["O", "3a", 0, 0, 0.5036], ["O", "3a", 0, 0, 0.58], ["O", "3a", 0, 0, 0.653], ["O", "3a", 0, 0, 0.7293], ["O", "3a", 0, 0, 0.8091], ["O", "3a", 0, 0, 0.8891], ["O", "3a", 0, 0, 0.9618]], "relaxed_in": "r²SCAN+U (U = 1.7 eV on Mn)", "starting_structure": "a calculated one from the Materials Project"}, "ground_state": {"method": "r²SCAN+U", "program": "our DFT code", "energy_above_hull_meV_per_atom": 24, "magnetic_order": "ferrimagnetic", "kind_of_order_is_decided_in_this_method": false}, "notes_on_the_results": {"notes": ["The remaining notes are on the crystal's structure and ground state.", "The magnetic order is undecided, since the lowest states are too close to rank with confidence. Its opposed Mn moments are equal, as in an antiferromagnet, and it counts as ferrimagnetic only because no symmetry relates their sites."]}, "run_times": {"this_property": ["Our DFT code, r²SCAN+U single point with Bader charges (26 atoms, 338 k-points, spin-polarised): 3.6 min on 16 vCPUs (AMD EPYC)."]}}